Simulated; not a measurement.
{"material": "amorphous SiO₂/largely crystalline HfO₂ with an oxide layer of 75% Y and 25% La", "family": "dipole layers between amorphous silica and largely crystalline hafnia", "design": {"dopant": "Y", "codopant": "La", "share": 25}, "added_cations_1e14_per_cm2": {"La": 1.81, "Y": 5.44}, "method": "Learned potentials made this structure. NEP89 quenched the two films, and PET-MAD relaxed them, and then, with every mass set to 25 u, melted the middle of the stack at 5000 K, held it at 3200 K for 4.5 ps, cooled it to 1400 K in 9 ps and then to 100 K, and relaxed it. r²SCAN at 500 eV (PAW, Γ point, dipole correction) then relaxed it for up to 12 steps, towards 0.12 eV/Å. Atoms tagged 0 stayed where the potentials put them, and those tagged 2 moved as one body. The undoped stacks' and crystalline oxides' values were calculated beforehand in the DFT code, with the same PAW files. A threshold shift is the vacuum step of a blank, which is the same stack with a layer of HfO₂, less this stack's.", "check_against_measurements": "This method missed its check: for six elements, differences between mean shifts were 0.32 V off, where 0.25 was allowed and predicting no change gives 0.44. That supports a large change's direction, and not its size. The other quantities are unchecked. Measured with Y alone, in other stacks: −0.14 V for 0.1 nm of its oxide, and −0.22 V for 0.7 nm (Zheng et al., IEEE Transactions on Electron Devices, 2022).", "limits": "There is no silicon channel, gate metal or fixed charge, and the layer was put at the interface by hand. The potentials have no explicit long-range electrostatics. PET-MAD's energies favour large dipoles more than r²SCAN's do, so it probably exaggerates differences between layers. The slab's free faces can set its gap. The melt's height is fixed by an assumed volume for each oxide, which the added thickness mostly repeats.", "note": "This is one small glass. Its step scatters from glass to glass by 0.6 to 1.2 V, depending on the layer, so only the mean of many is a prediction. A state's shares are as the DFT code divides it among the atoms, and another division would give other shares.", "zero_of_the_shifts": "The blank only adds HfO₂ to HfO₂, which should shift nothing, yet its vacuum step lies 0.26 ± 0.05 V from that of the stack with no layer, for an unknown cause. So the zero of these shifts is unsure by about that much, and those from the blank were mostly more negative than the measured ones.", "threshold_shift_of_all_cells_V": {"mean": -0.357, "standard_error": 0.072, "cells": 128, "mean_from_the_stack_with_no_layer": -0.092}, "r2SCAN": {"vacuum_step_hafnia_less_silica_eV": 0.191, "slab_gap_eV": 3.871, "highest_filled_state_shares": {"O": 0.95, "Si": 0.01, "Hf": 0.0, "Y": 0.04, "La": 0.0}, "lowest_empty_state_shares": {"O": 0.68, "Si": 0.26, "Hf": 0.0, "Y": 0.05, "La": 0.01}, "threshold_shift_V": -1.818, "largest_force_left_eV_per_angstrom": 0.074, "dopants": {"La": {"effective_coordination_number": 4.24, "oxygen_bond_angstrom": 2.382, "share_of_its_oxygens_on_Si": 0.38, "share_of_its_oxygens_on_Hf": 0.5}, "Y": {"effective_coordination_number": 5.03, "oxygen_bond_angstrom": 2.25, "share_of_its_oxygens_on_Si": 0.33, "share_of_its_oxygens_on_Hf": 0.58}}, "Si_O_Si_bridges": 42, "oxygens_on_one_Si": 11, "O_O_bonds": 0}, "structure_from_the_learned_potentials": {"cell_angstrom": [10.5, 10.5, 29.0], "elements": "O O O Si O Si Si Si O O O O O O Si O Si Si O O O O O O Si O Si O O Si Si Si O Si O O O Si Si O O O O O O O O Si O O O Si O Si O O O O O O Si O Si O Si O Si O Si O Si O O O O O O O Hf O O O O O O Hf Hf Hf O Hf O Hf O O Hf O O O O O O O O O O Hf O O Hf O O O O Hf O Hf Hf O O O O Hf O Hf O O Hf O O O Hf Hf O O Hf Hf Hf Hf O Hf Hf O O Hf O O Y O O O O Y O Y O O O O Y La La Y Y O", "tags": "10100011111111100111100011000101010111110011101110101110000000100111000011211211212212221111122212121121122211221111222221211221111121222221222111111111111111111111", "positions_angstrom": [[3.758, 8.267, 10.138], [4.009, 0.845, 5.606], [1.872, 2.228, 11.662], [4.506, 9.771, 5.72], [3.148, 3.468, 6.073], [2.521, 4.906, 6.669], [3.054, 4.829, 9.62], [9.284, 2.948, 9.08], [6.75, 1.124, 11.495], [1.7, 4.888, 10.578], [6.871, 3.638, 12.389], [9.146, 6.253, 11.618], [2.048, 10.097, 10.929], [10.318, 8.366, 12.579], [3.359, 0.398, 14.78], [4.399, 2.02, 7.966], [7.486, 9.611, 5.912], [4.474, 2.299, 9.522], [3.25, 1.894, 15.268], [4.209, 1.046, 10.741], [5.416, 9.466, 12.18], [7.993, 0.663, 5.77], [10.472, 0.589, 6.155], [8.596, 8.468, 5.498], [5.662, 0.053, 11.041], [6.053, 7.164, 11.169], [9.773, 7.464, 6.053], [3.448, 8.718, 5.009], [9.188, 4.302, 8.183], [2.672, 0.85, 11.693], [3.411, 1.947, 6.668], [6.215, 8.045, 12.507], [0.634, 7.739, 5.164], [0.924, 3.468, 11.118], [2.069, 1.305, 7.326], [3.056, 0.414, 13.155], [7.815, 8.422, 12.517], [9.127, 7.856, 11.604], [2.313, 8.474, 10.886], [8.345, 2.928, 10.365], [2.666, 6.396, 5.961], [0.243, 10.16, 8.551], [9.185, 8.522, 10.089], [3.252, 3.247, 9.811], [0.073, 4.005, 12.374], [9.349, 5.873, 5.981], [5.924, 9.958, 9.584], [0.946, 9.86, 16.554], [1.184, 7.942, 9.82], [8.902, 1.745, 8.049], [5.514, 0.946, 16.812], [9.834, 4.478, 6.694], [4.209, 5.682, 10.31], [6.952, 2.718, 11.127], [0.254, 2.861, 9.768], [1.863, 9.152, 6.849], [10.144, 7.732, 7.63], [6.03, 9.548, 5.139], [9.42, 3.087, 5.889], [0.948, 4.583, 6.843], [9.185, 1.55, 6.449], [3.348, 5.159, 8.026], [4.897, 7.112, 10.066], [7.209, 9.273, 7.475], [2.166, 7.961, 5.735], [5.858, 2.943, 9.925], [10.413, 8.598, 9.006], [5.662, 7.279, 13.777], [1.078, 0.036, 7.211], [4.611, 9.432, 7.318], [5.838, 8.989, 8.273], [5.655, 7.423, 8.661], [8.533, 0.986, 20.045], [3.567, 2.768, 18.263], [1.816, 4.429, 23.938], [6.15, 2.855, 18.373], [8.492, 4.425, 20.0], [4.255, 0.92, 23.988], [10.045, 1.028, 18.52], [3.261, 7.93, 20.124], [1.851, 2.682, 21.982], [6.396, 9.357, 18.232], [1.815, 0.928, 23.935], [7.067, 7.923, 23.939], [0.716, 0.911, 20.24], [5.692, 4.423, 22.465], [0.444, 4.425, 22.463], [8.36, 6.172, 23.563], [8.711, 2.53, 18.005], [7.439, 2.696, 19.893], [7.503, 8.013, 15.766], [2.116, 6.191, 19.85], [3.553, 6.178, 18.345], [4.257, 4.422, 23.989], [5.692, 0.921, 22.466], [9.505, 0.924, 23.991], [0.884, 2.733, 18.245], [1.853, 9.673, 21.981], [9.636, 6.325, 14.324], [9.508, 4.424, 23.988], [6.015, 7.902, 20.327], [0.72, 7.974, 20.234], [9.824, 2.676, 22.173], [3.232, 1.026, 20.133], [8.59, 7.88, 20.08], [8.359, 9.671, 23.564], [9.829, 9.677, 22.175], [4.576, 2.671, 22.175], [7.546, 9.651, 19.855], [0.733, 4.444, 20.318], [7.102, 6.174, 21.98], [9.827, 6.174, 22.17], [3.837, 9.748, 18.46], [4.757, 4.491, 18.685], [6.113, 6.133, 18.396], [6.244, 9.616, 16.162], [8.358, 2.673, 23.566], [4.577, 9.67, 22.173], [7.103, 9.668, 21.982], [7.067, 4.426, 23.936], [1.817, 7.922, 23.932], [4.746, 1.09, 18.648], [1.853, 6.17, 21.976], [10.027, 7.862, 18.516], [1.215, 9.671, 18.175], [4.577, 6.171, 22.173], [0.441, 0.927, 22.465], [6.008, 0.9, 20.241], [3.253, 4.441, 20.122], [5.978, 4.448, 20.371], [2.286, 9.719, 19.91], [2.105, 2.747, 19.863], [9.509, 7.922, 23.985], [9.088, 9.693, 18.402], [0.444, 7.923, 22.46], [5.695, 7.921, 22.466], [3.108, 6.171, 23.561], [3.107, 2.673, 23.564], [4.257, 7.921, 23.989], [7.448, 6.195, 19.894], [3.108, 9.67, 23.563], [7.101, 2.672, 21.983], [7.064, 0.922, 23.936], [4.757, 7.898, 18.645], [7.684, 0.274, 15.441], [4.643, 9.925, 14.857], [7.203, 2.282, 16.314], [4.957, 7.784, 16.558], [2.433, 7.71, 12.293], [0.092, 0.702, 16.509], [0.846, 6.232, 18.263], [9.196, 8.46, 14.633], [2.292, 5.683, 14.509], [8.539, 4.721, 13.287], [0.14, 8.467, 16.298], [8.693, 6.322, 18.062], [4.872, 4.595, 16.524], [7.674, 4.239, 15.318], [6.724, 6.06, 16.264], [2.806, 3.919, 16.046], [3.539, 7.619, 14.731], [9.991, 4.476, 18.444], [0.809, 6.229, 12.886], [2.216, 9.873, 15.495]]}, "structure_after_r2SCAN": {"cell_angstrom": [10.5, 10.5, 29.0], "elements": "O O O Si O Si Si Si O O O O O O Si O Si Si O O O O O O Si O Si O O Si Si Si O Si O O O Si Si O O O O O O O O Si O O O Si O Si O O O O O O Si O Si O Si O Si O Si O Si O O O O O O O Hf O O O O O O Hf Hf Hf O Hf O Hf O O Hf O O O O O O O O O O Hf O O Hf O O O O Hf O Hf Hf O O O O Hf O Hf O O Hf O O O Hf Hf O O Hf Hf Hf Hf O Hf Hf O O Hf O O Y O O O O Y O Y O O O O Y La La Y Y O", "tags": "10100011111111100111100011000101010111110011101110101110000000100111000011211211212212221111122212121121122211221111222221211221111121222221222111111111111111111111", "positions_angstrom": [[3.736, 8.275, 10.08], [4.009, 0.845, 5.606], [1.855, 2.314, 11.637], [4.506, 9.771, 5.72], [3.148, 3.468, 6.073], [2.521, 4.906, 6.669], [3.075, 4.863, 9.619], [9.296, 2.949, 9.08], [6.718, 1.176, 11.49], [1.711, 4.955, 10.518], [6.923, 3.732, 12.347], [9.188, 6.462, 11.502], [2.053, 10.188, 10.774], [10.348, 8.669, 12.383], [3.694, 0.732, 14.488], [4.399, 2.02, 7.966], [7.486, 9.611, 5.912], [4.511, 2.355, 9.503], [3.566, 2.281, 14.752], [4.219, 1.104, 10.665], [5.359, 9.496, 12.096], [7.993, 0.663, 5.77], [10.472, 0.589, 6.155], [8.596, 8.468, 5.498], [5.645, 0.104, 11.002], [6.027, 7.196, 11.209], [9.773, 7.464, 6.053], [3.448, 8.718, 5.009], [9.188, 4.302, 8.183], [2.652, 0.932, 11.569], [3.411, 1.947, 6.668], [6.246, 8.163, 12.484], [0.634, 7.739, 5.164], [0.922, 3.577, 11.103], [2.069, 1.305, 7.326], [3.115, 0.441, 12.98], [7.815, 8.623, 12.394], [9.132, 8.059, 11.514], [2.305, 8.558, 10.842], [8.372, 2.91, 10.369], [2.666, 6.396, 5.961], [0.243, 10.16, 8.551], [9.115, 8.642, 9.977], [3.286, 3.288, 9.809], [0.097, 4.185, 12.343], [9.349, 5.873, 5.981], [5.934, 9.993, 9.554], [1.324, 10.509, 16.324], [1.158, 7.972, 9.814], [8.902, 1.745, 8.049], [5.906, 1.691, 16.462], [9.834, 4.478, 6.694], [4.24, 5.695, 10.308], [6.966, 2.761, 11.124], [0.266, 2.921, 9.76], [1.863, 9.152, 6.849], [10.144, 7.732, 7.63], [6.03, 9.548, 5.139], [9.42, 3.087, 5.889], [0.948, 4.583, 6.843], [9.185, 1.55, 6.449], [3.348, 5.159, 8.026], [4.895, 7.139, 10.078], [7.209, 9.273, 7.475], [2.166, 7.961, 5.735], [5.894, 3.0, 9.899], [10.399, 8.618, 8.989], [5.821, 7.418, 13.824], [1.078, 0.036, 7.211], [4.611, 9.432, 7.318], [5.838, 8.989, 8.273], [5.655, 7.423, 8.661], [9.038, 1.823, 19.776], [4.063, 3.499, 17.976], [2.334, 5.251, 23.66], [6.627, 3.637, 18.03], [8.985, 5.215, 19.721], [4.773, 1.742, 23.71], [10.527, 1.826, 18.261], [3.749, 8.768, 19.925], [2.369, 3.504, 21.704], [6.807, 10.251, 17.998], [2.333, 1.751, 23.657], [7.586, 8.745, 23.661], [1.226, 1.734, 19.935], [6.211, 5.245, 22.187], [0.962, 5.247, 22.185], [8.879, 6.994, 23.285], [9.231, 3.322, 17.72], [7.906, 3.524, 19.599], [7.738, 8.632, 15.53], [2.591, 7.012, 19.601], [4.036, 7.041, 18.165], [4.776, 5.244, 23.711], [6.21, 1.743, 22.188], [10.024, 1.747, 23.713], [1.424, 3.544, 17.905], [2.371, 10.495, 21.703], [9.611, 6.753, 14.193], [10.026, 5.246, 23.71], [6.528, 8.69, 20.048], [1.212, 8.779, 20.005], [10.342, 3.498, 21.895], [3.748, 1.824, 19.858], [9.058, 8.709, 19.836], [8.877, 10.494, 23.286], [10.347, 10.499, 21.897], [5.094, 3.494, 21.897], [8.035, 10.482, 19.595], [1.241, 5.246, 20.026], [7.621, 6.996, 21.701], [10.345, 6.996, 21.891], [4.259, 10.535, 18.184], [5.188, 5.292, 18.361], [6.594, 6.868, 18.048], [6.578, 10.288, 15.9], [8.876, 3.496, 23.288], [5.096, 10.493, 21.895], [7.622, 10.49, 21.704], [7.585, 5.248, 23.657], [2.335, 8.744, 23.654], [5.254, 1.822, 18.374], [2.372, 6.992, 21.698], [10.484, 8.666, 18.317], [1.614, 10.337, 17.935], [5.096, 6.993, 21.894], [0.96, 1.749, 22.187], [6.515, 1.721, 19.966], [3.747, 5.224, 19.809], [6.458, 5.248, 20.055], [2.758, 10.52, 19.643], [2.611, 3.536, 19.588], [10.027, 8.744, 23.707], [9.535, 10.522, 18.133], [0.962, 8.745, 22.182], [6.214, 8.743, 22.188], [3.626, 6.993, 23.283], [3.626, 3.495, 23.286], [4.776, 8.743, 23.711], [7.924, 6.982, 19.583], [3.627, 10.492, 23.285], [7.619, 3.494, 21.704], [7.582, 1.744, 23.657], [5.226, 8.71, 18.46], [8.141, 0.785, 15.152], [5.073, 10.44, 14.538], [7.723, 2.832, 16.078], [5.313, 8.564, 16.406], [2.442, 7.867, 12.274], [0.634, 1.445, 16.233], [1.348, 7.083, 18.002], [9.412, 9.063, 14.438], [2.275, 5.99, 14.586], [8.546, 5.017, 13.064], [0.413, 9.185, 16.056], [9.214, 7.117, 17.886], [4.907, 5.545, 16.198], [7.784, 4.722, 15.075], [6.942, 6.669, 15.839], [3.036, 4.123, 15.852], [3.707, 7.758, 15.032], [10.49, 5.299, 18.176], [0.854, 6.476, 12.946], [2.668, 10.293, 15.414]]}, "run_times": ["melt and quench of 2 cells with the learned potential PET-MAD, 64 runs (164 atoms): 2,254 to 5,238 s each on 4 vCPUs (AMD EPYC, Intel Xeon).", "r²SCAN relaxation, 128 runs (164 atoms): 128 to 759 s each on 16 vCPUs (AMD EPYC, Intel Xeon).", "HSE06 single point, 4 runs (164 atoms): 476 to 512 s each on 16 vCPUs (AMD EPYC)."]}